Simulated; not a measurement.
{"formula": "CsNa(ClO4)2", "space_group": "R-3m", "property": "effective masses", "method": {"name": "r²SCAN without spin–orbit coupling or phonons, as the bare bands' conductivity masses, averaged over each edge's carriers at 300 K", "program": "The DFT code and BoltzTraP2 26.3.1", "known_error": "We have no test on bands as narrow as its holes', whose masses depend strongly on the functional, and whose real carriers often hop as small polarons, while in our tests the electrons' masses of 12 semiconductors were 8% off HSE06's."}, "notes": ["A carrier's mass is the harmonic mean over directions.", "The distance to the next band is the least at one k-point, among the states within 0.1 eV of the edge.", "The remaining notes are on the crystal's structure and ground state.", "The gap in r²SCAN is typically 20 to 30% too narrow, by our tests."], "values": {"electron_mass_mₑ": 0.59, "electron_masses_by_direction_mₑ": {"in the ab plane": 0.53, "along c": 0.79}, "electron_density_of_states_mass_mₑ": 0.59, "effective_density_of_conduction_states_at_300_K_per_cm3": 1.1e+19, "conduction_bottom_at": "Γ", "distance_to_the_next_conduction_band_eV": 0.94, "hole_mass_mₑ": 12, "hole_masses_by_direction_mₑ": {"in the ab plane": 10, "along c": 15}, "hole_density_of_states_mass_mₑ": 19, "effective_density_of_valence_states_at_300_K_per_cm3": 2e+21, "valence_top_at": "Γ", "distance_to_the_next_valence_band_eV": 0.0}, "structure": {"cell": {"a": 5.575, "c": 20.737}, "sites": [["Cs", "3a", 0, 0, 0], ["Na", "3b", 0, 0, 0.5], ["Cl", "6c", 0, 0, 0.2246], ["O", "6c", 0, 0, 0.1552], ["O", "18h", 0.1416, 0.8584, 0.2483]], "relaxed_in": "r²SCAN", "starting_structure": "a calculated one from the Open Quantum Materials Database"}, "ground_state": {"method": "r²SCAN", "program": "dft", "energy_above_hull_meV_per_atom": 35, "magnetic_order": "none"}, "run_times": {"this_property": ["r²SCAN single point with band energies, 2 runs (12 atoms, 4×4×4 k-mesh): 7 s (bands at 40 k-points) and 9 s (bands at 69 k-points) on 4 vCPUs (Intel Xeon).", "r²SCAN single point with band energies, 3 runs (12 atoms, 4×4×4 k-mesh): from 7 s (bands at 320 k-points) to 10 s (bands at 217 k-points) on 16 vCPUs (Intel Xeon), summing to 25 s.", "BoltzTraP2, band interpolation and Boltzmann transport (12 atoms, 7 bands, 294 irreducible k-points): 7 s on 4 vCPUs (Intel Xeon).", "Together these used 8.2 vCPU-minutes."]}}